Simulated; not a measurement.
{"property": "capture of carriers at a defect's level", "host": "Hf₀.₅Zr₀.₅O₂ in hafnia's polar orthorhombic form, with Hf and Zr in alternate (001) planes", "formula": "HfZrO4", "space_group": "Pc", "defect": "Y on a site of Zr", "symbol": "Y_Zr", "level": "(+1/0)", "series": ["Capture at the levels of Y_Zr in Hf₀.₅Zr₀.₅O₂ in hafnia's polar orthorhombic form, with Hf and Zr in alternate (001) planes", "Capture at the (+1/0) level of Y_Zr in Hf₀.₅Zr₀.₅O₂ in hafnia's polar orthorhombic form, with Hf and Zr in alternate (001) planes, alone and with a neighbouring defect", "Capture at the (+1/0) level of defects on a site of Zr in Hf₀.₅Zr₀.₅O₂ in hafnia's polar orthorhombic form, with Hf and Zr in alternate (001) planes", "Capture at the (+1/0) level of Y on a cation's site, in several hosts"], "method": "Every value is calculated by DFT, and not measured, in our plane-wave PAW DFT code. Each is under its method's name: the screened hybrid HSE06; DD-r²SCAN, which is r²SCAN with a share of 1/ε∞ = 0.205 of unscreened exact exchange; the middle-range hybrid HISS; or plain r²SCAN, whose gap is too narrow. The cell has 144 sites, on r²SCAN's lattice, with one mean-value k-point and smooth cutoffs centred on 510 eV (HSE06 and HISS) and 540 eV (DD-r²SCAN and r²SCAN). Each charge's start came from a search of many sites, shapes and spins in r²SCAN and HSE06, on an earlier build. HSE06 relaxed those starts. To find two states that a downhill path joins, one charge's structure is then given the other charge and relaxed. Each method relaxed both states at those spins, and followed each along the line through the minima, with closed shells kept unpolarised. Lower electronic states were searched for at both minima's structures, and not at the other points. The points take a looser SCF tolerance than the default, which moved a test's energy by under 0.2 meV. Where the carrier leaves its orbital on the defect, the difference of the two curves is extended as a straight line. Levels have Kumagai and Oba's correction (Phys. Rev. B 89, 195205), and count from that method's own band edges. The ions beyond the cell are added, as a second vibration that a point charge displaces, to the relaxation energies, Huang–Rhys factors, light, barriers and cross-sections. Cross-sections follow Alkauskas, Yan and Van de Walle (Phys. Rev. B 90, 075202), on each method's anharmonic curves. All take HSE06's electron–phonon coupling with the bands within 26 meV of the edge, uncorrected for the cell's charge, and a point charge's Sommerfeld factor at HSE06's harmonic mean mass. That analysis is by our own code. There is no spin–orbit coupling, dispersion term, vibrational entropy or narrowing of the gap by vibrations.", "lab_check": {"result": "This kind missed most of the marks that were set before it was compared with measurements. Only its levels passed. The figures are HSE06's, mostly for Si, Ge and GaN, and no gate oxide or silicon nitride was checked.", "levels": "Passed in HSE06 and DD-r²SCAN, and missed in the other two. 55 of 57 were found, and missed by 0.13 eV on average (10% of the gap), and by up to 0.67. DD-r²SCAN's missed by 0.13, HISS's by 0.18 and r²SCAN's by 0.28. Differences within a host missed by 0.14 eV, which is 90% of their mean size, though those over 0.2 eV had the right sign in 93% of pairs. The only three in oxides (Ga₂O₃ and ZnO) were all about 0.4 eV too shallow (34 to 71% of their depth). HSE06's gaps of GaN and AlN are 8% too narrow, and the other hybrids' 5 to 16% too wide. Oxides' gaps may be further off.", "relaxation_energies": "Missed. 20 were too large by 0.17 eV on average (53% of the measured mean), as an offset and not a factor, and the other hybrids' were larger still. In GaN about 0.07 eV of that comes from how the measured ones are defined. Changes within a host were good to 28%, and those over 0.1 eV had the right sign in 96% of pairs. Ten phonon energies were 37% too low, largely as they leave out the ions beyond the cell.", "light": "Missed. All 16 energies were too low, by 0.45 eV on average (17%; DD-r²SCAN's missed by 12% and HISS's by 11%) and by up to 1.3 in ZnO, though changes over 0.2 eV within a host all had the right sign. Ten widths in GaN were within 11% on average, but their order was unreliable.", "cross_sections": "Missed badly. 30 of 44 got a value. The 16 that release under three times their relaxation energy were off by a median factor of 10, and by up to 10⁵. The other 14 were off by a median factor of about 6,000, and by up to 10¹⁰ or more, nearly all too low, as were all 7 at attractive centres.", "barriers": "Missed. The cross-sections' own had a value for only 11, which missed by 0.02 eV on average, or as much as their size. Of the 16 classical barriers on the curves, 8 were under 0.1 eV, and the rest were 0.12 to 2.3 eV. So a high barrier or a small cross-section here doesn't show that the real capture is slow."}, "known_error": "A random sample, of 69 levels of 25 defects, was repeated in HSE06 in a cell about twice as large, at one k-point. In gaps over 2 eV the levels moved by 0.3% of the gap on average, the relaxation energies by 1.5% of their mean and the barriers by 5% of theirs. In narrower gaps those were 1.3%, 7% and 27%, the last mostly in a few cases. Cross-sections typically moved under twofold, but at worst by over 10⁵ (in Ge). By the later, fuller set of those repeats, about one in nine distances between the minima, and one in seven Huang–Rhys factors, moved by 10% or more. Searching 26 crossings in all coordinates changed their barriers by about 20% of their mean, and lowered 5 by over 0.1 eV. In a small cell, VASP's HSE06 repeated 172 sums of the two relaxation energies to 0.3% of their mean in the wider gaps, and to 0.5% in the narrower. In one more it ended in another electronic state, and was 55% higher. A barrier that rests on an extended curve is rough. Searching 61 defects again, with three times the random moves, found a lower state at 7 of their 183 stable charges (4%).", "definitions": "Q is the mass-weighted distance along the straight line from the higher charge's minimum (x = 0) to the lower's (x = 1). A charge's relaxation energy is its energy at the other's structure above its own minimum. Its phonon energy is from the cell's curvature along Q about that minimum, and its Huang–Rhys factor counts the phonons in its relaxation. A barrier on the curves is the least classical energy at which the two states meet, with the carrier at its band's edge. Tunnelling or a crossing off the line can make a real activation energy far lower, and a repulsive centre's field adds to it. Marcus's is (released − λ)²/4λ, for the mean relaxation energy λ, where the two are within twofold. A capture is inverted if it releases more than the final charge's relaxation energy. Light's energies are vertical ones, between the level and that band's edge. They're given where they lie in the gap and both charges keep the carrier on the defect, and don't show that it glows. A width is at half height, for a Gaussian. It takes one vibration along the line for all those in the cell, and so is narrower than they would give wherever soft and stiff ones both take part. A cross-section is for direct capture by many phonons alone, into one final structure, and is the coefficient over √(3kT/m), with the density-of-states mass. It leaves out capture through excited or hydrogen-like states, other vibrations, Auger capture and light, so a real one can be far larger. The carrier is taken to be in its band, though many oxides trap holes by themselves. A host's atom between the sites, with an empty site beside it, has sometimes just swung aside by about 1 Å, with its bonds whole. A small v is a vacancy.", "notes_with_values_in_HSE06_unless_they_name_another_method": ["In this host HSE06 traps a hole with no defect, about 0.35 eV from its band's edge. So a defect binds one only by as much as its level is deeper than that.", "Some of these results are doubtful; see the notes after them."], "band_gap_eV": {"HSE06": 5.62, "DD-r²SCAN": 6.33, "HISS": 6.49, "r²SCAN": 4.47}, "level_above_valence_band_eV": {"HSE06": 0.44, "DD-r²SCAN": 0.83, "HISS": 0.94, "r²SCAN": -0.14}, "distance_between_the_minima_u½Å": {"HSE06": 2.82, "DD-r²SCAN": 2.9, "HISS": 3.01, "r²SCAN": 2.27}, "longest_move_of_an_atom_Å": {"HSE06": 0.18, "DD-r²SCAN": 0.18, "HISS": 0.18, "r²SCAN": 0.13}, "part_of_each_relaxation_energy_from_ions_beyond_the_cell_eV": 0.29, "states": [{"charge": 1, "net_spin_μB": 2, "structure_in_HSE06": "One Y lies on a 7-fold site of Zr, with 8 O at 2.14 to 3.04 Å.", "relaxation_is_a_rough_one_from_an_extended_curve_in": "HSE06, DD-r²SCAN and r²SCAN", "relaxation_energy_eV": {"HSE06": 0.96, "DD-r²SCAN": 1.11, "HISS": 1.29, "r²SCAN": 0.59}, "phonon_energy_meV": {"HSE06": 29, "DD-r²SCAN": 30, "HISS": 31, "r²SCAN": 23}, "Huang_Rhys_factor": {"HSE06": 27.0, "DD-r²SCAN": 31.0, "HISS": 36.0, "r²SCAN": 17.0}}, {"charge": 0, "net_spin_μB": 1, "structure_in_HSE06": "One Y lies on a 7-fold site of Zr, with 7 O at 2.15 to 2.38 Å.", "relaxation_energy_eV": {"HSE06": 1.23, "DD-r²SCAN": 1.29, "HISS": 1.39, "r²SCAN": 0.8}, "phonon_energy_meV": {"HSE06": 33, "DD-r²SCAN": 33, "HISS": 33, "r²SCAN": 32}, "Huang_Rhys_factor": {"HSE06": 32.0, "DD-r²SCAN": 34.0, "HISS": 37.0, "r²SCAN": 19.0}}], "electron_capture": {"reaction": "Y_Zr(+1) + e⁻ → Y_Zr(0)", "centre": "attractive", "energy_released_eV": {"HSE06": 5.18, "DD-r²SCAN": 5.5, "HISS": 5.55, "r²SCAN": 4.61}, "barrier_rests_on_an_extended_curve_in": "HSE06, DD-r²SCAN, HISS and r²SCAN", "barrier_on_the_curves_eV": {"HSE06": "over 2.5", "DD-r²SCAN": "over 2.5", "HISS": "over 2.5", "r²SCAN": "over 2.5"}, "Marcus's_barrier_eV": {"HSE06": "over 2.5", "DD-r²SCAN": "over 2.5", "HISS": "over 2.5", "r²SCAN": "over 2.5"}, "emitted_light_eV": {"HSE06": 3.95, "DD-r²SCAN": 4.21, "HISS": 4.16, "r²SCAN": 3.8}, "its_width_at_0_K_eV": {"HSE06": 0.54, "DD-r²SCAN": 0.55, "HISS": 0.56, "r²SCAN": 0.43}, "doubts_on_the_cross_section": "In HSE06 the capture releases over three times its relaxation energy, where one vibration gives far too little, and other routes usually take over. An attractive centre often captures much faster through its hydrogen-like states.", "direct_multiphonon_cross_section_at_300_K_cm²": {"HSE06": "under 1e-24", "DD-r²SCAN": "under 1e-24", "HISS": "under 1e-24", "r²SCAN": "under 1e-24"}, "in_HSE06": {"coupling_eV_per_u½Å": 0.005, "coupling_taken_at": "Y_Zr(+1)", "Sommerfeld_factor_at_300_K": 9.2}}, "hole_capture": {"reaction": "Y_Zr(0) + h⁺ → Y_Zr(+1)", "centre": "neutral", "energy_released_eV": {"HSE06": 0.44, "DD-r²SCAN": 0.83, "HISS": 0.94, "r²SCAN": -0.14}, "barrier_rests_on_an_extended_curve_in": "DD-r²SCAN and r²SCAN", "barrier_on_the_curves_eV": {"HSE06": 0.09, "DD-r²SCAN": 0.02, "HISS": 0.03}, "Marcus's_barrier_eV": {"HSE06": 0.1, "DD-r²SCAN": 0.03, "HISS": 0.03, "r²SCAN": 0.25}, "absorbed_light_that_frees_the_carrier_eV": {"HSE06": 1.67, "DD-r²SCAN": 2.12, "HISS": 2.34, "r²SCAN": 0.66}, "doubts_on_the_cross_section": "A value over 1.7e-14 cm² passes what s-wave scattering allows at 300 K, so it only shows that the capture is very fast.", "direct_multiphonon_cross_section_at_300_K_cm²": {"HSE06": 2e-15, "DD-r²SCAN": 2.2e-14, "HISS": 1.7e-14, "r²SCAN": 2.1e-18}, "its_range_among_the_hybrids_in_decades": 1.0, "in_HSE06": {"coupling_eV_per_u½Å": 0.042, "coupling_taken_at": "Y_Zr(+1)", "Sommerfeld_factor_at_300_K": 1.0, "coefficient_at_300_K_cm³_per_s": 1.5e-08, "cross_section_cm²": {"150 K": 1e-15, "450 K": 2.9e-15}, "its_activation_energy_near_300_K_eV": 0.03}}, "agreement_between_methods": {"the_level_lies": {"in the gap's lower half": "HSE06, DD-r²SCAN and HISS", "outside the gap": "r²SCAN"}, "the_lower_barrier_on_the_curves_is": {"the hole's": "HSE06, DD-r²SCAN, HISS and r²SCAN"}, "the_electron's_capture_is": {"inverted": "HSE06, DD-r²SCAN, HISS and r²SCAN"}, "the_hole's_capture_is": {"not inverted": "HSE06, DD-r²SCAN, HISS and r²SCAN"}, "range_of_λ_among_the_hybrids_as_percent_of_its_mean": 21}, "atoms_in_HSE06": {"orbital_that_takes_the_carrier": "By Löwdin's projections at x = 0.5 and one k-point, which can make like atoms differ, it has 59% on O6 (mostly p), 11% on O9 (mostly p) and 5% on O1 (mostly p), and 5% on the half of the atoms that is furthest from the defect.", "bonds_and_near_distances_that_change_most_Å_from_+1_to_0": ["Zr1–O6 2.128 → 1.983", "O11–Zr1 2.135 → 2.265", "Hf1–O6 2.200 → 2.090", "O6–Y1 2.374 → 2.265", "O10–Hf1 2.168 → 2.254", "Zr1–O8 2.187 → 2.249"], "columns": "atom | place at x = 0, in Å from the defect's middle | move to x = 1, in Å | moments at x = 0 and 1, in μB | Bader charges likewise", "nearest_atoms": ["Y1 | 0.00 0.00 0.00 | -0.05 0.04 -0.03 | 0.01 0.01 | 2.28 2.27", "O1 | 0.76 1.84 -0.79 | 0.07 0.00 -0.01 | 0.04 0.00 | -1.36 -1.38", "O2 | 1.36 -1.03 1.34 | -0.01 0.02 -0.01 | 0.00 0.00 | -1.40 -1.40", "O3 | -1.21 -1.37 -1.33 | 0.00 -0.04 0.01 | 0.00 0.00 | -1.40 -1.40", "O4 | 1.57 -1.04 -1.30 | -0.01 0.01 -0.01 | 0.00 0.00 | -1.39 -1.39", "O5 | -1.35 -1.34 1.32 | -0.01 0.00 0.01 | 0.00 0.00 | -1.39 -1.39", "O6 | -1.91 1.13 -0.84 | 0.02 -0.04 0.03 | 0.75 0.01 | -0.87 -1.36", "O7 | -0.84 1.19 1.89 | 0.02 -0.01 0.02 | 0.57 0.61 | -1.01 -0.98", "Hf1 | -2.41 -0.04 -2.63 | 0.03 0.06 0.10 | 0.00 0.00 | 2.77 2.78", "Zr1 | -2.74 2.89 0.01 | 0.05 -0.16 -0.04 | 0.00 0.00 | 2.73 2.73", "O8 | -1.17 3.71 -1.27 | 0.04 0.04 -0.02 | 0.03 0.00 | -1.37 -1.39", "O9 | -4.42 1.74 -0.69 | -0.08 0.00 0.00 | 0.08 0.01 | -1.33 -1.36", "O10 | -3.98 -0.98 -3.80 | 0.00 0.01 0.01 | 0.00 0.00 | -1.39 -1.39", "O11 | -3.97 4.08 1.29 | 0.01 -0.01 -0.01 | 0.00 0.00 | -1.39 -1.39"]}, "curves_in_HSE06": {"columns": "x | Q in u½Å | the cell's energy in eV above its own minimum, of Y_Zr(+1) | of Y_Zr(0). Brackets mark a point that the curve leaves out, as one charge's electrons are changing their state there or before it, and a dash one that wasn't obtained.", "points": ["-1.77 | -5.00 | 2.601 | –", "-1.30 | -3.68 | 1.401 | –", "-0.86 | -2.42 | 0.603 | –", "-0.43 | -1.20 | 0.148 | (1.509)", "0.00 | 0.00 | 0.000 | 0.940", "0.25 | 0.71 | 0.049 | 0.539", "0.50 | 1.41 | 0.188 | 0.244", "0.75 | 2.12 | 0.393 | 0.062", "1.00 | 2.82 | (0.536) | 0.000", "1.38 | 3.89 | (0.677) | 0.149", "1.75 | 4.95 | (1.113) | 0.613", "2.12 | 6.00 | (1.884) | 1.415", "2.50 | 7.06 | – | 2.618"]}, "host_crystal": {"primitive_cell_Å": ["0.0000 5.0511 0.0000", "-0.0077 0.0000 5.0781", "5.2654 0.0000 -0.0080"], "supercell_matrix": [[-2, 1, -1], [1, -2, -1], [-1, -2, 1]], "nearest_image_Å": 12.5, "means_over_directions_in_r²SCAN": {"optical_permittivity": 4.88, "static_permittivity": 23.6, "mean_longitudinal_optical_phonon_meV": 83}, "masses_of_one_band_and_valley_in_HSE06": {"electron": {"density_of_states": 1.8, "harmonic_mean": 1.8}, "hole": {"density_of_states": 2.5, "harmonic_mean": 1.7}}}, "notes_on_the_results": {"notes_with_values_in_HSE06_unless_they_name_another_method": ["The search for starts, in HSE06 or r²SCAN, met a state well under its own lowest Y_Zr(+1), at this charge or another, in which the host had rearranged further or another defect had formed. That state wasn't taken as a start.", "The search for starts, in HSE06 or r²SCAN, met a state well under its own lowest Y_Zr(0), at this charge or another, in which the host had rearranged further or another defect had formed. That state wasn't taken as a start.", "In r²SCAN the level lies outside the gap, so one of the two charges would give up its carrier to a band.", "With no defect, this host traps two holes in HSE06 as an O–O bond, and this level is little deeper than that, if at all. "]}, "run_times": ["HSE06 relaxation and search for lower electronic states in our DFT code, 3 runs (144 atoms): 34 to 47 s each on one H100.", "HSE06 in our DFT code: both charges' relaxations, the points of both curves, and the searches for lower electronic states (144 atoms): 280 s on one H100.", "HSE06 relaxation of the perfect supercell, and band edges in the primitive cell, in our DFT code (144 atoms): 24 s on one H200.", "HSE06 electron–phonon couplings with the band edges in our DFT code (144 atoms): 110 s on one H100.", "DD-r²SCAN in our DFT code: both charges' relaxations, the points of both curves, and the searches for lower electronic states (144 atoms): 360 s on one H100.", "DD-r²SCAN relaxation of the perfect supercell, and band edges in the primitive cell, in our DFT code (144 atoms): 24 s on one H200.", "HISS in our DFT code: both charges' relaxations, the points of both curves, and the searches for lower electronic states (144 atoms): 399 s on one H100.", "HISS relaxation of the perfect supercell, and band edges in the primitive cell, in our DFT code (144 atoms): 34 s on one H200.", "r²SCAN in our DFT code: both charges' relaxations, the points of both curves, and the searches for lower electronic states (144 atoms): 1,858 s on 32 vCPUs (Intel Xeon).", "r²SCAN relaxation of the perfect supercell, and band edges in the primitive cell, in our DFT code (144 atoms): 17 s on 32 vCPUs (AMD EPYC)."]}